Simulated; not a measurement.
{"material": "amorphous Al₀.₅B₀.₅O₀.₃₃N₀.₇₈ on GaN", "family": "amorphous insulators on GaN and silicon carbide", "design": {"channel": "GaN", "host": "Al", "guest": "B", "share": 0.5, "nitrogen": 0.7}, "what": "one cell of amorphous Al₀.₅B₀.₅O₀.₃₃N₀.₇₈", "formula": "Al33B33N52O21", "method": "Quenched from the melt with the learned potential PET-MAD, which also gave the vibrations, and relaxed with its cell in r²SCAN (our DFT code). The gap with vibrations is from one snapshot, so its difference from the gap at rest is noisy. A gap is at Γ. It passes over one filled level for every 20 anions, and up to as many empty ones that are spread over fewer than ten atoms. The optical permittivity is from r²SCAN in VASP.", "check_against_measurements": {"summary": "Barriers for holes were compared with 18 photoemission values from three groups, mostly of simple oxides on GaN. A change of insulator within one group's values was 0.63 eV off, against 1.03 eV for predicting no change, but among the metal oxides alone it was hardly better than predicting no change. Barriers for electrons failed the same check (1.6 eV off, no better than no change), and oxynitrides, the interface's own dipole and the other properties are unchecked.", "properties": {"barrier for holes": {"bar": "missed, with an error in a change of 0.63 eV, where 0.5 was allowed and predicting no change gives 1.03", "least_change_taken_as_resolved": "0.65 eV"}}, "failed": {"barrier for electrons": "an error in a change of 1.63 eV, against a bar of 0.50 and 1.60 for predicting no change"}}, "known_limit": "Against 12 measured cases on GaN and SiC, ten of this method's conduction edges were within about 0.8 eV, as often high as low. MgO's was about 3 eV too low, and that of an oxide of Al and Ti 1.5 eV too high. So a change in the barrier for electrons between insulators was no better than predicting none.", "caveats": ["By our own rule, a cell is partly crystallised if its cations' strongest Bragg peak is over half a perfect crystal's. Glassy ones have 0.15 to 0.4 of it, and some lie between.", "The hybrid's gaps of these glasses can miss those of real films by about 2 eV either way. Silica's is 9.9 eV against a measured 8.9 (Afanas'ev and Stesmans, 2000), and MgO's barriers on GaN are 2.3 eV for holes and 0.1 for electrons, against a measured 1.2 and 2.8 (Supardan and colleagues, 2019)."], "quench_ps": 14.1, "partly_crystallised": false, "density_g_cm3": 2.638, "optical_permittivity_zz": 3.634, "gap_ev": {"r2scan": 3.74, "hse06": 4.602, "dielectric_dependent_pbe0": 5.566, "dielectric_dependent_pbe0_with_vibrations": 5.135}, "cations": {"Al": {"anions_around": 4.212, "median_bond_angstrom": 1.873}, "B": {"anions_around": 3.061, "median_bond_angstrom": 1.449}}, "largest_force_left_ev_angstrom": 0.068, "structure_from_learned_potential": {"lattice_angstrom": [[11.347, 0.0, 0.0], [0.0, 11.347, 0.0], [0.0, 0.0, 11.347]], "sites_fractional": [["O", 0.5695, 0.4459, 0.8803], ["O", 0.1824, 0.8512, 0.8352], ["N", 0.2379, 0.834, 0.3249], ["B", 0.8193, 0.7719, 0.5358], ["N", 0.1012, 0.0654, 0.9619], ["O", 0.5011, 0.5984, 0.6061], ["N", 0.4326, 0.9442, 0.2735], ["N", 0.4595, 0.2489, 0.0099], ["O", 0.151, 0.7984, 0.0645], ["O", 0.2987, 0.7579, 0.6716], ["B", 0.593, 0.6572, 0.1379], ["N", 0.744, 0.4461, 0.0048], ["B", 0.7259, 0.9797, 0.3167], ["Al", 0.9795, 0.4948, 0.0323], ["Al", 0.2002, 0.4474, 0.6357], ["B", 0.7877, 0.4064, 0.1223], ["B", 0.642, 0.4303, 0.7851], ["Al", 0.2386, 0.4967, 0.9012], ["B", 0.9319, 0.6507, 0.1946], ["B", 0.8737, 0.988, 0.9215], ["B", 0.1396, 0.1426, 0.0619], ["B", 0.8139, 0.4622, 0.8883], ["Al", 0.0044, 0.5742, 0.7689], ["N", 0.1695, 0.5566, 0.7629], ["Al", 0.9009, 0.977, 0.1313], ["B", 0.5487, 0.2443, 0.0947], ["Al", 0.9677, 0.3291, 0.7579], ["N", 0.6347, 0.8678, 0.7142], ["Al", 0.3413, 0.316, 0.4823], ["N", 0.9429, 0.453, 0.879], ["B", 0.7494, 0.5512, 0.2469], ["Al", 0.2119, 0.6526, 0.0709], ["O", 0.4864, 0.8015, 0.5245], ["N", 0.7562, 0.9232, 0.1955], ["N", 0.612, 0.3556, 0.6838], ["N", 0.6546, 0.1068, 0.3258], ["Al", 0.7611, 0.1267, 0.7599], ["O", 0.3142, 0.2384, 0.3321], ["N", 0.2239, 0.434, 0.4381], ["O", 0.8396, 0.9848, 0.8061], ["N", 0.8504, 0.2412, 0.6999], ["N", 0.4691, 0.0463, 0.5166], ["Al", 0.8119, 0.8153, 0.7392], ["O", 0.5242, 0.7619, 0.1268], ["N", 0.7526, 0.6962, 0.6115], ["N", 0.9327, 0.7138, 0.7982], ["N", 0.7634, 0.2472, 0.4464], ["N", 0.3514, 0.3863, 0.649], ["N", 0.046, 0.2265, 0.0766], ["O", 0.2652, 0.6542, 0.2129], ["B", 0.3725, 0.3218, 0.7647], ["B", 0.017, 0.3211, 0.1587], ["Al", 0.2545, 0.9411, 0.7244], ["B", 0.6231, 0.4908, 0.9827], ["N", 0.3078, 0.6419, 0.4209], ["N", 0.6287, 0.1366, 0.6494], ["B", 0.3595, 0.3289, 0.9913], ["Al", 0.8325, 0.3894, 0.3846], ["Al", 0.461, 0.6917, 0.9837], ["N", 0.0535, 0.9884, 0.2018], ["Al", 0.0938, 0.899, 0.9582], ["Al", 0.3511, 0.2287, 0.1794], ["B", 0.6208, 0.8183, 0.8338], ["N", 0.3018, 0.36, 0.1009], ["B", 0.9648, 0.7692, 0.3755], ["B", 0.6233, 0.1749, 0.2253], ["N", 0.4514, 0.2201, 0.7609], ["N", 0.1673, 0.0827, 0.7429], ["N", 0.6632, 0.1829, 0.1037], ["Al", 0.7471, 0.7792, 0.2993], ["Al", 0.1604, 0.9376, 0.4488], ["O", 0.021, 0.2099, 0.8587], ["N", 0.9993, 0.3895, 0.4272], ["N", 0.8635, 0.0983, 0.001], ["Al", 0.5422, 0.3893, 0.3136], ["Al", 0.2389, 0.7037, 0.8012], ["N", 0.5617, 0.5792, 0.0444], ["Al", 0.7545, 0.3105, 0.5957], ["Al", 0.5838, 0.1765, 0.4779], ["N", 0.9079, 0.379, 0.136], ["N", 0.2334, 0.1182, 0.1409], ["O", 0.8677, 0.5709, 0.2685], ["O", 0.4563, 0.0087, 0.9503], ["N", 0.7515, 0.4901, 0.7807], ["N", 0.9221, 0.6422, 0.0701], ["B", 0.011, 0.4025, 0.556], ["B", 0.3168, 0.5169, 0.3874], ["N", 0.0011, 0.7339, 0.2613], ["B", 0.9836, 0.1629, 0.9798], ["N", 0.6424, 0.8835, 0.362], ["Al", 0.8783, 0.7376, 0.9483], ["Al", 0.5015, 0.4374, 0.5948], ["N", 0.1143, 0.3779, 0.2317], ["B", 0.3458, 0.059, 0.5372], ["B", 0.4547, 0.9226, 0.8704], ["B", 0.1624, 0.0521, 0.2203], ["B", 0.5592, 0.236, 0.7004], ["Al", 0.541, 0.9939, 0.6616], ["N", 0.3112, 0.6468, 0.9411], ["N", 0.7153, 0.4262, 0.2485], ["Al", 0.1111, 0.8369, 0.2107], ["Al", 0.1301, 0.1638, 0.6072], ["N", 0.8297, 0.0291, 0.3887], ["O", 0.7605, 0.4544, 0.5158], ["Al", 0.5977, 0.7337, 0.616], ["B", 0.7696, 0.1373, 0.3903], ["Al", 0.5014, 0.9169, 0.4205], ["O", 0.4134, 0.4793, 0.3261], ["N", 0.1452, 0.5018, 0.0432], ["N", 0.5096, 0.3265, 0.4659], ["B", 0.1084, 0.1185, 0.843], ["N", 0.0884, 0.3223, 0.6325], ["Al", 0.3763, 0.6951, 0.5551], ["N", 0.9282, 0.8921, 0.9857], ["B", 0.2749, 0.7081, 0.3197], ["O", 0.2757, 0.9567, 0.5623], ["Al", 0.5692, 0.8917, 0.2045], ["N", 0.2287, 0.0375, 0.3374], ["N", 0.5186, 0.2567, 0.2197], ["O", 0.86, 0.8748, 0.595], ["O", 0.0593, 0.0496, 0.5217], ["O", 0.0314, 0.8506, 0.4426], ["B", 0.2678, 0.1465, 0.3885], ["N", 0.5067, 0.808, 0.8855], ["B", 0.7318, 0.1435, 0.9997], ["N", 0.678, 0.6514, 0.228], ["O", 0.7264, 0.7786, 0.8828], ["N", 0.2749, 0.1647, 0.5175], ["Al", 0.507, 0.1475, 0.8972], ["O", 0.4122, 0.9581, 0.7552], ["Al", 0.8091, 0.5469, 0.6321], ["B", 0.3142, 0.9346, 0.2987], ["N", 0.9616, 0.4921, 0.6321], ["N", 0.6704, 0.1393, 0.8929], ["Al", 0.9312, 0.9694, 0.4923], ["B", 0.1091, 0.4006, 0.3611], ["N", 0.8501, 0.7496, 0.4178], ["N", 0.3199, 0.3612, 0.8748], ["B", 0.1932, 0.4145, 0.13]]}, "structure_after_r2scan": {"lattice_angstrom": [[11.274, 0.065, 0.115], [0.065, 11.406, -0.006], [0.115, -0.006, 11.316]], "sites_fractional": [["O", 0.5683, 0.4451, 0.8848], ["O", 0.1839, 0.8501, 0.837], ["N", 0.2405, 0.8345, 0.3213], ["B", 0.8188, 0.7711, 0.5361], ["N", 0.1062, 0.0652, 0.9619], ["O", 0.499, 0.5976, 0.6065], ["N", 0.4349, 0.9474, 0.2751], ["N", 0.4581, 0.2458, 0.011], ["O", 0.1548, 0.7989, 0.0659], ["O", 0.2954, 0.7608, 0.6707], ["B", 0.5911, 0.6585, 0.1411], ["N", 0.7424, 0.4464, 0.0065], ["B", 0.7262, 0.9807, 0.3179], ["Al", 0.9783, 0.4952, 0.0312], ["Al", 0.1982, 0.4472, 0.6354], ["B", 0.7861, 0.4066, 0.1238], ["B", 0.6404, 0.4299, 0.7869], ["Al", 0.2392, 0.4969, 0.9012], ["B", 0.9329, 0.6529, 0.1934], ["B", 0.8784, 0.9886, 0.9189], ["B", 0.1414, 0.1441, 0.061], ["B", 0.812, 0.4622, 0.8884], ["Al", 0.0039, 0.5743, 0.7677], ["N", 0.1702, 0.5567, 0.763], ["Al", 0.9028, 0.978, 0.1292], ["B", 0.5486, 0.2434, 0.0941], ["Al", 0.9683, 0.3264, 0.7611], ["N", 0.6349, 0.8686, 0.7144], ["Al", 0.3407, 0.3148, 0.4813], ["N", 0.9422, 0.4524, 0.8784], ["B", 0.749, 0.5529, 0.2477], ["Al", 0.2111, 0.6512, 0.0721], ["O", 0.4857, 0.7996, 0.5237], ["N", 0.7575, 0.9242, 0.1955], ["N", 0.6109, 0.3547, 0.6862], ["N", 0.6546, 0.1086, 0.3249], ["Al", 0.7632, 0.1243, 0.7585], ["O", 0.313, 0.2383, 0.3311], ["N", 0.2224, 0.435, 0.4395], ["O", 0.8446, 0.9846, 0.8037], ["N", 0.8497, 0.2431, 0.7029], ["N", 0.4707, 0.0475, 0.5181], ["Al", 0.8118, 0.8151, 0.7395], ["O", 0.5251, 0.7649, 0.1275], ["N", 0.7516, 0.6951, 0.6116], ["N", 0.9327, 0.7138, 0.7967], ["N", 0.7656, 0.2463, 0.4459], ["N", 0.3499, 0.384, 0.6494], ["N", 0.0463, 0.2272, 0.0764], ["O", 0.2654, 0.651, 0.2131], ["B", 0.3707, 0.3196, 0.7654], ["B", 0.0164, 0.3224, 0.1582], ["Al", 0.2548, 0.9331, 0.7199], ["B", 0.6211, 0.4908, 0.9861], ["N", 0.3048, 0.6432, 0.4213], ["N", 0.6313, 0.1369, 0.6485], ["B", 0.3599, 0.3298, 0.992], ["Al", 0.8322, 0.3879, 0.3854], ["Al", 0.459, 0.6924, 0.9869], ["N", 0.0545, 0.9888, 0.2008], ["Al", 0.0986, 0.9, 0.9612], ["Al", 0.3511, 0.2313, 0.1777], ["B", 0.6196, 0.8195, 0.8349], ["N", 0.3044, 0.3649, 0.1028], ["B", 0.9656, 0.7696, 0.3748], ["B", 0.6241, 0.176, 0.2244], ["N", 0.451, 0.2179, 0.7615], ["N", 0.1677, 0.0775, 0.7398], ["N", 0.6645, 0.1822, 0.1022], ["Al", 0.7479, 0.7796, 0.2995], ["Al", 0.1602, 0.9379, 0.4472], ["O", 0.0237, 0.2087, 0.8584], ["N", 0.9974, 0.3877, 0.4275], ["N", 0.8658, 0.098, 0.9988], ["Al", 0.5425, 0.3907, 0.3136], ["Al", 0.2382, 0.7024, 0.8017], ["N", 0.5587, 0.5793, 0.0494], ["Al", 0.7539, 0.3085, 0.5963], ["Al", 0.5847, 0.1765, 0.4773], ["N", 0.9067, 0.38, 0.1368], ["N", 0.234, 0.1208, 0.14], ["O", 0.8677, 0.5731, 0.2664], ["O", 0.4502, 0.0065, 0.9494], ["N", 0.7499, 0.4898, 0.7808], ["N", 0.9238, 0.6441, 0.0685], ["B", 0.0103, 0.4036, 0.5562], ["B", 0.3145, 0.5184, 0.3876], ["N", 0.0022, 0.7346, 0.2595], ["B", 0.9856, 0.1638, 0.9802], ["N", 0.6439, 0.8855, 0.365], ["Al", 0.8802, 0.7403, 0.9478], ["Al", 0.5011, 0.4358, 0.5952], ["N", 0.1131, 0.379, 0.2313], ["B", 0.3459, 0.0581, 0.537], ["B", 0.4501, 0.9208, 0.8693], ["B", 0.163, 0.0535, 0.2193], ["B", 0.5601, 0.2352, 0.7022], ["Al", 0.5423, 0.996, 0.6622], ["N", 0.3112, 0.6444, 0.9396], ["N", 0.7137, 0.4286, 0.2503], ["Al", 0.1126, 0.8381, 0.2116], ["Al", 0.1279, 0.162, 0.6075], ["N", 0.8297, 0.0287, 0.3895], ["O", 0.7601, 0.4524, 0.5176], ["Al", 0.5954, 0.7342, 0.617], ["B", 0.7716, 0.1373, 0.3894], ["Al", 0.5002, 0.9171, 0.4224], ["O", 0.4142, 0.4815, 0.3274], ["N", 0.1435, 0.5024, 0.0436], ["N", 0.5097, 0.326, 0.4657], ["B", 0.1112, 0.1157, 0.842], ["N", 0.0868, 0.322, 0.6327], ["Al", 0.3747, 0.6948, 0.5538], ["N", 0.9319, 0.8931, 0.9836], ["B", 0.2756, 0.708, 0.3186], ["O", 0.2768, 0.9547, 0.5569], ["Al", 0.5729, 0.8925, 0.2055], ["N", 0.2278, 0.0388, 0.3361], ["N", 0.5196, 0.2594, 0.2194], ["O", 0.8592, 0.8729, 0.5948], ["O", 0.057, 0.0496, 0.5219], ["O", 0.0323, 0.8502, 0.4419], ["B", 0.2675, 0.1463, 0.3874], ["N", 0.5033, 0.8066, 0.885], ["B", 0.7322, 0.1403, 0.9974], ["N", 0.6762, 0.6529, 0.2306], ["O", 0.726, 0.7827, 0.8848], ["N", 0.2751, 0.1637, 0.5164], ["Al", 0.5052, 0.1432, 0.8981], ["O", 0.4113, 0.957, 0.7533], ["Al", 0.8089, 0.5458, 0.6309], ["B", 0.3153, 0.9354, 0.2968], ["N", 0.9648, 0.4986, 0.6279], ["N", 0.6699, 0.1324, 0.8925], ["Al", 0.9302, 0.9689, 0.4933], ["B", 0.1078, 0.4002, 0.3608], ["N", 0.8501, 0.7502, 0.4174], ["N", 0.3176, 0.3592, 0.8761], ["B", 0.1933, 0.4175, 0.1304]]}, "run_times": ["r²SCAN and HSE06 on the channel's crystal in our DFT code (4 atoms): 11 s on 16 vCPUs (Intel Xeon).", "melt, quench and vibrations of the glass with PET-MAD, 6 runs (139 atoms): 1,760 to 4,435 s each on 4 vCPUs (AMD EPYC, Intel Xeon).", "r²SCAN relaxation of the glass in our DFT code, 6 runs (139 atoms): 171 to 433 s each on 16 vCPUs (AMD EPYC, Intel Xeon).", "levels of the glass in our DFT code, once with HSE06 and twice with dielectric-dependent PBE0, 6 runs (139 atoms): 123 to 656 s each on 16 vCPUs (AMD EPYC, Intel Xeon).", "melt and quench of the insulator on the channel with PET-MAD, 10 runs (331 atoms): 2,403 to 5,247 s each on 16 vCPUs (AMD EPYC).", "r²SCAN relaxation of the stack in our DFT code, 10 runs (421 atoms): 452 to 1,083 s each on 16 vCPUs (AMD EPYC, Intel Xeon)."]}